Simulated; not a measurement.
{"formula": "K2PbSnCl6", "space_group": "R3", "property": "band gap", "method": {"name": "HSE06, without phonons or spin–orbit coupling, but for the values that name the coupling", "program": "dft", "known_error": "In our tests on 56 compounds of Tl, Pb or Bi, HSE06 without spin–orbit coupling missed the measured gap by 0.5 eV on average, and was usually too wide."}, "notes": ["The change that spin–orbit coupling makes to the gap is from HSE06 made self-consistent with it.", "If this is a halide perovskite, its gap with the coupling is far too narrow: in our tests by 0.5 eV with germanium, and in static cubic cells by 1.1 to 2.1 with tin and 1.5 with lead.", "Coordinates of k are in the reciprocal axes of the conventional cell."], "values": {"band_gap_eV": 3.78, "gap_type": "direct", "valence_top_at": "Γ", "conduction_bottom_at": "Γ", "least_direct_gap_eV": 3.78, "band_gap_with_spin_orbit_eV": 3.01, "gap_type_with_spin_orbit": "indirect", "least_direct_gap_with_spin_orbit_eV": 3.04}, "structure": {"cell": {"a": 7.818, "c": 17.817}, "sites": [["K", "3a", 0, 0, 0], ["K", "3a", 0, 0, 0.5006], ["Pb", "3a", 0, 0, 0.2287], ["Sn", "3a", 0, 0, 0.7281], ["Cl", "9b", 0.0708, 0.3768, 0.7987], ["Cl", "9b", 0.08, 0.7002, 0.3024]], "relaxed_in": "r²SCAN+rVV10", "starting_structure": "a calculated one from the Alexandria database"}, "ground_state": {"method": "r²SCAN+rVV10", "program": "dft", "energy_above_hull_meV_per_atom": 45, "band_gap_eV": 3.33, "band_gap_with_spin_orbit_eV": 2.56, "magnetic_order": "none"}, "notes_on_the_results": {"notes": ["The conduction bands are as low at a point near k = (0.08, 0.06, 0.23), to within 0.01 eV."]}, "run_times": {"this_property": ["HSE06 single point with band energies, 2 runs (10 atoms): 13 s (16 k-points, bands at 3 k-points) and 18 s (3×3×3 k-mesh, bands at 2 k-points) on 16 vCPUs (AMD EPYC).", "HSE06+SOC single point with band energies (10 atoms, 16 k-points, bands at 3 k-points): 1.8 min on 16 vCPUs (AMD EPYC).", "Together these used 36 vCPU-minutes."]}}